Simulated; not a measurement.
{"formula": "Ca5TiSn4(BO3)10", "space_group": "P-1", "property": "effective masses", "method": {"name": "r²SCAN without spin–orbit coupling or phonons, as the bare bands' conductivity masses, averaged over each edge's carriers at 300 K", "program": "The DFT code and BoltzTraP2 26.3.1"}, "notes": ["A carrier's mass is the harmonic mean over directions.", "The distance to the next band is the least at one k-point, among the states within 0.1 eV of the edge.", "A density-of-states mass gives the effective density of states at 300 K, and can lie under the conductivity mass where a band isn't parabolic.", "Values are capped at 50 mₑ. A heavier mass is only rough, and the interpolation's noise can make it far too light.", "The calculated cell is nearly 5 copies of a smaller one. That folds the bands, so the next band can be the same one, brought from another wavevector.", "The remaining notes are on the crystal's structure and ground state.", "In a wide-gap oxide of Ti, V, Nb, Ta, Mo or W, the gap in r²SCAN is typically 0 to 15% below the measured edge of absorption, by our tests."], "caution": "Some of these results are doubtful; see the notes after them.", "values": {"electron_mass_mₑ": 20, "electron_masses_by_direction_mₑ": {"along a": 8.6, "along b": 32, "normal to the ab plane": "over 50"}, "electron_density_of_states_mass_mₑ": 12, "effective_density_of_conduction_states_at_300_K_per_cm3": 1.1e+21, "distance_to_the_next_conduction_band_eV": 0.0, "hole_mass_mₑ": 7.2, "hole_masses_by_direction_mₑ": {"at 2° from a": 3.4, "at 36° from [011]": 13, "at 20° from [1−11]": 23}, "hole_density_of_states_mass_mₑ": 9.6, "effective_density_of_valence_states_at_300_K_per_cm3": 7.5e+20, "distance_to_the_next_valence_band_eV": 0.0}, "structure": {"cell": {"a": 4.857, "b": 6.029, "c": 18.91, "alpha": 96.89, "beta": 97.36, "gamma": 90.03}, "sites": [["Ca", "1a", 0, 0, 0], ["Ca", "2i", 0.2019, 0.8021, 0.4006], ["Ca", "2i", 0.4033, 0.6017, 0.8044], ["Ti", "1e", 0.5, 0.5, 0], ["Sn", "2i", 0.1039, 0.9011, 0.1995], ["Sn", "2i", 0.3016, 0.6986, 0.6014], ["B", "2i", 0.0437, 0.4754, 0.0936], ["B", "2i", 0.1499, 0.3299, 0.3028], ["B", "2i", 0.247, 0.2733, 0.4955], ["B", "2i", 0.3483, 0.1271, 0.7051], ["B", "2i", 0.4464, 0.076, 0.8976], ["O", "2i", 0.0333, 0.414, 0.8442], ["O", "2i", 0.0569, 0.1623, 0.443], ["O", "2i", 0.0681, 0.1418, 0.7092], ["O", "2i", 0.1303, 0.6539, 0.693], ["O", "2i", 0.1578, 0.633, 0.9565], ["O", "2i", 0.1601, 0.3848, 0.5564], ["O", "2i", 0.242, 0.2165, 0.2429], ["O", "2i", 0.2537, 0.9625, 0.8462], ["O", "2i", 0.2755, 0.9493, 0.1083], ["O", "2i", 0.3201, 0.4578, 0.0848], ["O", "2i", 0.3374, 0.4409, 0.356], ["O", "2i", 0.366, 0.1983, 0.9574], ["O", "2i", 0.4406, 0.0143, 0.6452], ["O", "2i", 0.4653, 0.7611, 0.2416], ["O", "2i", 0.474, 0.7444, 0.5099]], "relaxed_in": "r²SCAN", "starting_structure": "a calculated one from the Materials Project"}, "ground_state": {"method": "r²SCAN", "program": "dft", "energy_above_hull_meV_per_atom": 3, "magnetic_order": "none"}, "notes_on_the_results": {"notes": ["Electrons: 8.61 mₑ along a, 31.7 along b and over 27000 normal to the ab plane, with a harmonic mean of 20.3. Their density-of-states mass, with all bands and valleys, is 12.5 mₑ. At the edge's own wavevector, the next band lies 0.03 eV higher. Among the states within 0.1 eV of the edge, that vertical distance falls to zero.", "The interpolation failed our checks on a uniform k-mesh of 112 points, so these masses are from one of 300, with any finer points near the band edges."], "on_the_method": {"known_error": "We have no test on bands as narrow as its electrons' and holes', whose masses depend strongly on the functional, and whose real carriers often hop as small polarons."}}, "run_times": {"this_property": ["r²SCAN single point with band energies, 13 runs (50 atoms, 18 k-points): from 10 s (bands at 1 k-point) to 2.8 min (bands at 399 k-points) on 16 vCPUs (AMD EPYC), summing to 25 min.", "BoltzTraP2, band interpolation and Boltzmann transport (50 atoms, 14 bands, 590 irreducible k-points): 7 s on 4 vCPUs (Intel Xeon).", "BoltzTraP2, band interpolation and Boltzmann transport (50 atoms, 14 bands, 1,683 irreducible k-points): 53 s on 32 vCPUs (AMD EPYC).", "Together these used 7.1 vCPU-hours."]}}